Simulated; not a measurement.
{"formula": "SrMn2PN2", "space_group": "P2_1", "property": "magnetic ground state among collinear orders", "method": {"name": "r²SCAN", "program": "dft", "known_error": "On metals of V to Ni other than oxides and halides in our tests, it told rightly whether a magnet has a net moment or is an antiferromagnet in 82 of 96, made strong magnets' net moments 14% too large on average, and gave moments to 13 of 22 that have no magnetic order. Its competing phases and elements may have used any of our builds. Put on one zero, their energies agreed within 0.13 meV per atom in nine of ten, but about one magnetic run in fifty ended in another state."}, "notes": ["The moments are spins alone, and a site's is that within a sphere whose radius is about 0.4 of its atom's shortest bond.", "A label such as Mn2 counts that element's sites, in the structure's order.", "Moments that are too large can reverse the polarisation's sign, as they do in iron.", "In our tests r²SCAN made most magnetic metals' net moments too large, a few by over half. A weak moment can be several times too large, and even a large one may not be real."], "caution": "Some of these results are doubtful; see the notes after them.", "values": {"magnetic_order": "ferrimagnetic", "kind_of_order_is_decided_in_this_method": false, "net_moment_μB_per_formula_unit": 1.62, "magnetisation_T": 0.18, "site_moments_μB": {"Mn2": -0.3, "Mn1": 1.91, "P": -0.06, "N1": -0.1, "N2": -0.1}, "spin_polarisation_at_fermi_level_percent": -44, "list_of_orders": [{"order": "spins opposed in all of the Mn1–Mn2 pairs at 2.50 Å, all at 2.54 Å, none at 5.25 Å and all at 5.28 Å", "energy_meV_per_magnetic_atom": -1.4}, {"order": "spins opposed in all of the Mn1–Mn2 pairs at 2.50 Å, all at 2.54 Å, all at 5.25 Å and none at 5.28 Å", "energy_meV_per_magnetic_atom": -0.8}, {"order": "spins opposed in all of the Mn1–Mn2 pairs at 2.50 Å, all at 2.54 Å, none at 5.25 Å and none at 5.28 Å", "energy_meV_per_magnetic_atom": -0.3}, {"order": "parallel spins on Mn1 with Mn2 opposed", "energy_meV_per_magnetic_atom": 0}]}, "structure": {"cell": {"a": 6.276, "b": 5, "c": 7.418, "beta": 114.24}, "sites": [["Sr", "2a", 0.1764, 0, 0.3529], ["Mn", "2a", 0.3978, 0.4732, 0.8059], ["Mn", "2a", 0.4022, 0.9732, 0.8189], ["P", "2a", 0.2751, 0.7213, 0.0097], ["N", "2a", 0.1945, 0.2092, 0.6836], ["N", "2a", 0.4615, 0.7397, 0.672]], "relaxed_in": "r²SCAN", "starting_structure": "a calculated one from the Alexandria database"}, "ground_state": {"method": "r²SCAN", "program": "dft", "energy_above_hull_meV_per_atom": 269}, "notes_on_the_results": {"notes": ["By their coarse meshes of k-points, the list's energies can be several meV off.", "The polarisation is averaged over about 0.1 eV, and is negative since it favours the minority spin.", "The crystal's relaxation moved far from the starting structure.", "The crystal's relaxation began in space group P2_1/m with 12 atoms in the primitive cell, and didn't keep that symmetry.", "The magnetic order is undecided, since the lowest states are too close to rank with confidence. One of them has opposed spins and no net moment, and the values are for another.", "This is the lowest state found from 41 collinear starts. The list's distances and energies, per magnetic atom, are from rougher runs with fewer k-points, on one structure close to the final one. The differences below zero are too small for those runs to tell, and the lowest had no final run. The list leaves out further states, from +100 up. The atoms that count as magnetic here are half of the Mn.", "Without a U, r²SCAN may turn an insulating nitride with moments into a metal: in our tests HSE06 opened a gap of over 0.3 eV in 12 of 40 such metals."]}}